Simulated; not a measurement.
{"formula": "TiMnNi2Pt2Al2", "space_group": "P-4m2", "property": "magnetic ground state among collinear orders", "method": {"name": "r²SCAN", "program": "dft", "known_error": "On metals of V to Ni other than oxides and halides in our tests, it told rightly whether a magnet has a net moment or is an antiferromagnet in 82 of 96, made strong magnets' net moments 14% too large on average, and gave moments to 13 of 22 that have no magnetic order. Its competing phases and elements may have used any of our builds. Put on one zero, their energies agreed within 0.13 meV per atom in nine of ten, but about one magnetic run in fifty ended in another state."}, "notes": ["The moments are spins alone, and a site's is that within a sphere whose radius is about 0.4 of its atom's shortest bond.", "The values with spin–orbit coupling rest on a further run, with no atom moved and the spins started along c. All the others leave it out.", "The polarisation is averaged over about 0.1 eV.", "Moments that are too large can reverse the polarisation's sign, as they do in iron.", "In our tests r²SCAN made most magnetic metals' net moments too large, a few by over half. A weak moment can be several times too large, and even a large one may not be real."], "caution": "Some of these results are doubtful; see the notes after them.", "values": {"magnetic_order": "ferromagnetic", "kind_of_order_is_decided_in_this_method": false, "net_moment_μB_per_formula_unit": 5.24, "magnetisation_T": 0.56, "site_moments_μB": {"Ti": 0.15, "Mn": 3.9, "Ni": 0.44, "Pt": 0.13}, "spin_polarisation_at_fermi_level_percent": 8, "with_spin_orbit": {"sizes_of_spin_moments_μB": {"Ti": 0.15, "Mn": 3.89, "Ni": 0.43}, "net_spin_moment_μB_per_formula_unit": 5.23}, "without_it_on_the_same_k_points": {"sizes_of_spin_moments_μB": {"Ti": 0.16, "Mn": 3.9, "Ni": 0.44}, "net_spin_moment_μB_per_formula_unit": 5.28}, "list_of_orders": [{"order": "parallel spins", "energy_meV_per_magnetic_atom": 0}, {"order": "spins opposed in none of the Mn–Mn pairs at 4.38 Å and half at 5.71 Å", "energy_meV_per_magnetic_atom": 16.5}, {"order": "spins opposed in none of the Mn–Mn pairs at 4.38 Å and all at 5.71 Å", "energy_meV_per_magnetic_atom": 42}, {"order": "spins opposed in half of the Mn–Mn pairs at 4.38 Å and none at 5.71 Å", "energy_meV_per_magnetic_atom": 44}, {"order": "spins opposed in all of the Mn–Mn pairs at 4.38 Å and none at 5.71 Å", "energy_meV_per_magnetic_atom": 93}]}, "structure": {"cell": {"a": 4.387, "c": 5.699}, "sites": [["Ti", "1a", 0, 0, 0], ["Mn", "1c", 0.5, 0.5, 0.5], ["Ni", "2g", 0, 0.5, 0.2544], ["Pt", "2g", 0, 0.5, 0.7578], ["Al", "1b", 0.5, 0.5, 0], ["Al", "1d", 0, 0, 0.5]], "relaxed_in": "r²SCAN", "starting_structure": "a calculated one from the Open Quantum Materials Database"}, "ground_state": {"method": "r²SCAN", "program": "dft", "energy_above_hull_meV_per_atom": 24}, "notes_on_the_results": {"notes": ["By their coarse meshes of k-points, the list's energies can be several meV off.", "The magnetic order is undecided, since the lowest states are too close to rank with confidence. One of them has opposed spins and no net moment, and the values are for another.", "This is the lowest state found from eight collinear starts. The list's distances and energies, per Mn, are from rougher runs with fewer k-points, on the structure relaxed from parallel spins. With the two compared states relaxed and with the full k-points, the best other state lies 3.3 meV per Mn higher. The best other state turns over less often than the simplest orders do, as with two layers up and two down, or unevenly, as with one spin in four. Against parallel spins, the lowest of the simplest lies at +19.1 meV per Mn with the full k-points. The list leaves out further states, from +63 up.", "The best other state, which lay at +16.5 meV per Mn in the rougher runs, has relaxed into a structure that differs from the ground state's by a strain of up to 1.8%. A start with parallel spins that is relaxed from there reaches no clearly lower form."]}}